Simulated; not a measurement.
{"formula": "LaBiCu2O2Se2", "space_group": "P4mm", "property": "point defect", "of": {"defect": "O on Se's site", "site": ["Se", "1b", 0.5, 0.5, 0.8223]}, "method": {"name": "HSE06 supercell at one k-point, with the atoms held where r²SCAN left them after a search in PBEsol, and corrected for its size", "program": "VASP 6.6.1, with our DFT code for the band gap and the permittivities, and pydefect 0.10.1 for the correction"}, "notes": ["An electron that might trap itself beside it wasn't sought. Only the nearest neighbours are listed, so longer bonds may be left out.", "The remaining notes are on the crystal's structure and ground state.", "r²SCAN binds monovalent Cu in oxides too weakly against divalent Cu and the metal, by about 0.1 eV for each Cu atom in our test against measurement. So it makes Cu₂O unstable against CuO and Cu, though the real one is stable.", "The ground state's two gaps alone don't show whether spin–orbit coupling has inverted the bands.", "r²SCAN puts Cu's and Ag's filled d levels too high, so such a compound's gap is typically 0.6 to 1.1 eV too narrow, and can close.", "With spin–orbit coupling a gap in r²SCAN is usually too narrow, unless the bands are inverted, so it needn't be nearer the real one than the gap without."], "caution": "Some of these results are doubtful; see the notes after them.", "structure": {"cell": {"a": 3.994, "c": 8.902}, "sites": [["La", "1a", 0, 0, 0], ["Bi", "1b", 0.5, 0.5, 0.2795], ["Cu", "2c", 0.5, 0, 0.6483], ["O", "2c", 0.5, 0, 0.1498], ["Se", "1a", 0, 0, 0.4843], ["Se", "1b", 0.5, 0.5, 0.8223]], "relaxed_in": "r²SCAN", "starting_structure": "a calculated one from the Open Quantum Materials Database"}, "values": {"host_band_gap_eV": 1.01, "stable_charges": [0], "transition_levels": []}, "ground_state": {"method": "r²SCAN", "program": "our DFT code", "energy_above_hull_meV_per_atom": 8, "magnetic_order": "none"}, "notes_on_the_results": {"notes": ["Charges from +2 to −2 were calculated, in a supercell of 64 atoms whose images lie 11.3 Å apart. There, at one mean-value k-point, away from Γ, VASP relaxed 20 defect structures with PBEsol, and then, with r²SCAN, the best at each charge that the defect held. A relaxation stops, often at its first step in the second functional, once it is predicted to gain under 4 meV more in the first or 8 meV in the second, and that gain is counted. One that runs out of steps may have up to 50 meV left. The size correction (after Kumagai and Oba) uses a static permittivity of 23 to 63 by axis, from our DFT code's perturbation theory with r²SCAN. That functional gives this crystal a direct gap of only 0.48 eV, so the permittivity is a rough one, from a coarse k-mesh that avoids the points of high symmetry. Of two sites it is on the one that is lowest at a charge of 0, by 0.54 eV in PBEsol. Its other charges were started only there, and on another site its levels may differ.", "VASP then ran HSE06 on one of the defect's structures and on the perfect cell, with the atoms held. Those are the states that were stable in r²SCAN or might become so, and the hybrid hasn't tested any other charge. The valence-band top is the perfect cell's highest level, moved by r²SCAN's step from its k-point to the true top, and the gap of 1.0 eV is HSE06's by our DFT code. These values leave out spin–orbit coupling, which narrows the ground state's gap by 0.22 eV.", "The defect is neutral at every Fermi level, with no level found in the gap. No positive state was found to be stable in the gap. No negative state was found to be stable in the gap.", "Counting from the valence-band top, the study from r²SCAN's energies, in the same gap, has no level in the gap.", "At a charge of 0, it has 2 Cu at 1.86 to 2.28 Å and 2 La at 2.48 Å, where Se had 4 Cu at 2.53 Å and 4 La at 3.24 Å (of which 2 La are now 3.65 to 3.75 Å away and 2 Cu are now 3.33 to 3.87 Å away), and lies 0.9 Å off the site, and one Cu atom has moved 1.4 Å towards the defect's site."], "on_the_method": {"known_error": "This sort of defect wasn't checked systematically, but donors' levels deeper than 0.1 eV were 0.3 eV from measured ones on average, and anion vacancies' 0.5 eV."}}, "run_times": {"this_property": ["Our DFT code, r²SCAN single point, 2 runs (8 atoms): 7 s (64 k-points) and 7 s (294 k-points) on 4 vCPUs (AMD EPYC).", "Our DFT code, HSE06 single point with band energies (8 atoms, 147 k-points, bands at 1 k-point): 56 s on 16 vCPUs (AMD EPYC).", "Our DFT code, r²SCAN single point with band energies (8 atoms, 128 k-points, bands at 4 k-points): 9 s on 4 vCPUs (AMD EPYC).", "Our DFT code, r²SCAN DFPT permittivity and Born charges with their ground state (8 atoms, 64 k-points): 4.7 min on 4 vCPUs (AMD EPYC).", "Our DFT code, r²SCAN DFPT Γ-point phonons with their ground state (8 atoms, 64 k-points): 21 min on 4 vCPUs (AMD EPYC).", "pydefect, finite-size charge corrections, 19 runs: 2 s each on 4 vCPUs (AMD EPYC), summing to 38 s.", "Its runs, timed or not, include those on the perfect crystal, and the semilocal search for the defect's structures."]}}